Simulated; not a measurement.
{"film": "amorphous In–Ga–Zn oxide (In:Ga:Zn = 10:1:1)", "defect": "one added H", "method": "Plane-wave PAW DFT in VASP 6.6.1, with the potentials In_d, Ga_d_GW, Zn, O and H, at 450 eV, in a periodic amorphous cell of about 72 metal atoms, made self-consistent at the one k-point (¼, ¼, ¼). Each run begins with a rough one in PBEsol, which in a charged cell gives a BRMIX warning, as it starts from neutral atoms. Every run is a single point at a structure that r²SCAN relaxed in our DFT code, in a cell that a learned potential had quenched. A defect's structure is a minimum from a search about one site. It needn't be the lowest there, nor its charge the stable one. The cell has one defect for about 100 O, and a uniform background cancels any charge. Its O are matched to the perfect film's by the least movement, which also names any vacant site, and a distance from the defect is from the nearest of that site and its H. r²SCAN and LAK are meta-GGAs, and HSE06 is a screened hybrid. A quadrupole coupling, as NMR sees it, is C_Q = eQV_zz/h, where V_zz is the largest principal value in size of the electric field gradient at the nucleus, with the atoms at rest and no spin. η is that tensor's asymmetry, from 0 to 1, and near 1 the sign of C_Q means little. Q is 2.85783 for ²H, −25.58 for ¹⁷O, 772 for ¹¹⁵In, 107 for ⁷¹Ga and 122 for ⁶⁷Zn, in mb (Pyykkö, Mol. Phys. 116, 1328, 2018), the last good to 8%. The cores are frozen, so their polarisation is left out. The atoms described are any H, any hydroxyl's O, the nearest metal to any H on metal and, where electrons are trapped, the nearby metal or pair of metals whose spheres gain most s electrons in r²SCAN. Beside an H, those must also match the metals that hold the electrons in our DFT code. If that leaves no O or no metal, the most changed one is added, which is that within 4 Å whose 1s level the defect moves most, up or down. In, Ga and Zn count as bonded to O within 2.65, 2.35 and 2.5 Å, and to H within 2.45, 2.2 and 2.25, and H to O within 1.3.", "film's_making": "The film is modelled by 7 cubic, periodic and stoichiometric cells of 177 atoms, with no surface and no hydrogen of their own. A learned potential cooled each from a melt, at 30 K/ps from 1,900 to 700 K, at no pressure. Most compositions were cooled more slowly, but those like this one then tend to crystallise. 1 more of this film's cells was dropped for beginning to crystallise. r²SCAN relaxed the cells to zero pressure, though a cube keeps a shear stress of about 1 GPa, and aged them: it put a vacancy (neutral, and +2) or a proton at each O, or a hydride beside each metal atom, relaxed, undid that and relaxed again, and kept any form that was over 0.04 eV lower with no O–O or metal–metal bond. A wider search can still find lower ones. A sputtered or ALD film isn't made so, and its structure may differ.", "known_errors": "Against PySCF's r²SCAN with all electrons in 11 small molecules, the gradients at In, Ga and Zn were on average 10 to 12% too small with the usual potentials, and 2 to 4% with semicore ones, which free the next s and p shells. With either they were about 4% too small at O, and 3% too large at H. In four cells of amorphous InGaZnO₄, semicore potentials raised In's by 10%, Ga's by 9% and Zn's by 4%. No value here is corrected for that. In five defects' cells with the usual potentials, a cutoff of 600 eV or four k-points moved an element's in r²SCAN by under 1% on average. No larger cell was tried, and no second code has repeated a film.", "lab_check": "Against seven measured couplings of Zn, Ga and O in crystalline oxides and hydroxides, r²SCAN's median miss was 20%, which misses our bar of 15%, LAK's 20% and HSE06's 18%. r²SCAN's were 20 to 26% too small at three Ga, 43% at the one Zn, and up to 17% too large at three O. With semicore potentials, which we tried afterwards, its median miss was 18%. We found none at In or H, or in a film.", "series": "Quadrupole couplings: added H atoms in amorphous In–Ga–Zn oxide (In:Ga:Zn = 10:1:1)", "cell": {"name": "cell 2, site 141", "atoms_with_no_defect": "In60 Ga6 Zn6 O105", "side_Å": 13.31, "film's_density_g/cm³": 6.57}, "charge": "−1", "hydrogen_is": "H on metal", "atoms_within_4_Å_of_the_defect_or_described_below,_by_their_numbers_in_this_cell,_xyz_in_Å": "H 177: 0.00 0.00 0.00; In 15: 0.40 0.98 1.45; In 8: -0.88 -0.97 -1.29; O 112: 0.52 2.54 -0.06; O 137: -0.68 1.04 -2.34; O 84: 1.57 -0.69 2.07; O 116: 0.66 -2.49 -0.83; O 141: -1.85 -2.06 0.25; O 136: -1.19 0.23 2.71; O 139: 2.30 0.39 -1.98; In 4: 1.10 2.14 -2.07; In 34: 2.52 -1.77 -1.24; O 97: -2.43 2.27 0.32; O 171: -2.91 -0.40 -1.89; In 50: -0.25 -3.43 0.80; In 3: -2.33 -1.55 2.19; O 100: 2.96 1.60 1.19; O 129: -0.66 -1.58 -3.30; In 41: -3.06 1.64 -1.59; O 157: 0.99 2.66 2.70", "about_this_form": ["This form came from a search for H on metal, which usually isn't the lowest at this charge: in r²SCAN a hydroxyl beside a metal–metal bond is often lower.", "The film doesn't go back once this defect is undone, so its changes include a lasting rearrangement."], "nuclei": [{"nucleus": "²H of atom 177", "is": "an H on metal", "neighbours_(and_how_many_O_each_metal_has)": "In at 1.80 Å (5 O), In at 1.83 Å (5 O); nearest O at 2.60 and 2.64 Å", "C_Q_MHz": {"r²SCAN": 0.095, "LAK": 0.099, "HSE06": 0.098}, "η": {"r²SCAN": 0.04, "LAK": 0.04, "HSE06": 0.04}}, {"nucleus": "¹⁷O of atom 116", "is": "the most changed O within 4 Å", "neighbours_(and_how_many_O_each_metal_has)": "In at 2.04 Å (5 O), In at 2.08 Å (5 O), In at 2.22 Å (5 O)", "from_the_defect_Å": 2.71, "in_the_perfect_film": "In at 2.06 Å (4 O), In at 2.09 Å (5 O), In at 2.15 Å (5 O)", "moved_from_there_Å": 0.11, "in_the_perfect_film_in_r²SCAN": {"C_Q_MHz": 5.02, "η": 0.73}, "C_Q_MHz": {"r²SCAN": 4.67, "LAK": 4.24, "HSE06": 4.93}, "η": {"r²SCAN": 0.93, "LAK": 0.97, "HSE06": 0.93}}, {"nucleus": "¹¹⁵In of atom 15", "is": "the nearest metal to an H on metal", "neighbours": "O at 2.13, 2.16, 2.17, 2.17 and 2.64 Å; H at 1.80 Å; nearest metal In at 3.22 Å", "from_the_defect_Å": 1.8, "in_the_perfect_film": "O at 2.10, 2.11, 2.18, 2.19, 2.38 and 2.59 Å; nearest metal In at 3.34 Å", "moved_from_there_Å": 0.57, "in_the_perfect_film_in_r²SCAN": {"C_Q_MHz": -244, "η": 0.3}, "C_Q_MHz": {"r²SCAN": 233, "LAK": 232, "HSE06": 242}, "η": {"r²SCAN": 0.3, "LAK": 0.32, "HSE06": 0.28}}], "other_atoms_within_4_Å": {"columns": "the atom (and its neighbours), its distance from the defect in Å, C_Q in MHz in the perfect film in r²SCAN, the same here in r²SCAN, LAK and HSE06, and η here in r²SCAN", "rows": ["In 8 (5 O and 1 H, was 5 O) 1.83 371 -163 -162 -170 0.07", "O 112 (In4) 2.60 -2.75 2.60 2.50 2.67 0.44", "O 137 (In4) 2.64 -1.44 2.11 1.94 2.24 0.74", "O 84 (In3) 2.68 4.01 3.16 2.85 3.43 0.16", "O 141 (In3) 2.78 5.68 3.52 3.24 3.72 0.83", "O 136 (In2Ga) 2.96 2.61 4.18 3.87 4.44 0.45", "O 139 (In4) 3.06 -2.95 -2.84 -2.64 -3.01 0.52", "In 4 (6 O) 3.17 169 -113 -112 -119 0.98", "In 34 (5 O) 3.32 113 -159 -157 -169 0.90", "O 97 (In3, was In4) 3.34 2.78 3.50 3.20 3.70 0.76", "O 171 (In3, was In3Zn) 3.49 1.42 2.61 2.40 2.79 0.41", "In 50 (5 O, was 4 O) 3.53 259 127 126 134 0.49", "In 3 (6 O) 3.55 187 127 127 135 0.53", "O 100 (In4, was In3) 3.56 4.91 -3.73 -3.45 -3.94 0.88", "O 129 (In3) 3.72 5.14 5.43 4.97 5.68 0.43", "In 41 (6 O) 3.82 -182 -277 -275 -290 0.26", "O 157 (In4) 3.92 -2.63 3.08 2.87 3.23 0.74"]}, "run_times": ["r²SCAN ground state, with core levels and field gradients, in VASP, 2 runs (177 to 178 atoms): 630 to 750 s each on 16 vCPUs (AMD EPYC, Intel Xeon).", "LAK ground state, with core levels and field gradients, in VASP (178 atoms): 698 s on 16 vCPUs (Intel Xeon).", "HSE06 ground state, with core levels and field gradients, in VASP (178 atoms): 3,822 s on 16 vCPUs (Intel Xeon)."]}